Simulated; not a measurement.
{"formula": "Zr3Mn2Ni4", "space_group": "P-1", "property": "magnetic ground state among collinear orders", "method": {"name": "r²SCAN", "program": "dft", "known_error": "On metals of V to Ni other than oxides and halides in our tests, it told rightly whether a magnet has a net moment or is an antiferromagnet in 82 of 96, made strong magnets' net moments 14% too large on average, and gave moments to 13 of 22 that have no magnetic order. Its competing phases and elements may have used any of our builds. Put on one zero, their energies agreed within 0.13 meV per atom in nine of ten, but about one magnetic run in fifty ended in another state."}, "notes": ["The moments are spins alone, and a site's is that within a sphere whose radius is about 0.4 of its atom's shortest bond.", "A label such as Zr1 counts that element's sites, in the structure's order.", "Moments that are too large can reverse the polarisation's sign, as they do in iron.", "In our tests r²SCAN made most magnetic metals' net moments too large, a few by over half. A weak moment can be several times too large, and even a large one may not be real."], "caution": "Some of these results are doubtful; see the notes after them.", "structure": {"cell": {"a": 5.016, "b": 4.973, "c": 12.206, "alpha": 89.2, "beta": 90.54, "gamma": 119.86}, "sites": [["Zr", "2i", 0.1522, 0.8333, 0.7887], ["Zr", "2i", 0.1676, 0.8325, 0.5395], ["Zr", "2i", 0.4875, 0.4979, 0.8738], ["Mn", "1a", 0, 0, 0], ["Mn", "1d", 0.5, 0, 0], ["Mn", "2i", 0.3371, 0.6671, 0.3331], ["Ni", "1c", 0, 0.5, 0], ["Ni", "1h", 0.5, 0.5, 0.5], ["Ni", "2i", 0.1701, 0.8365, 0.1673], ["Ni", "2i", 0.1638, 0.3342, 0.6645], ["Ni", "2i", 0.3373, 0.1664, 0.3348]], "relaxed_in": "r²SCAN", "starting_structure": "a calculated one from the Materials Project"}, "values": {"magnetic_order": "ferrimagnetic", "kind_of_order_is_decided_in_this_method": true, "net_moment_μB_per_formula_unit": 5.22, "magnetisation_T": 0.46, "site_moments_μB": {"Zr1": -0.51, "Zr2": -0.39, "Zr3": -0.56, "Mn1": 3.12, "Mn2": 3.17, "Mn3": 3.18, "Ni1": 0.47, "Ni2": 0.34, "Ni3": 0.37, "Ni4": 0.25, "Ni5": 0.34}, "spin_polarisation_at_fermi_level_percent": -20, "list_of_orders": [{"order": "parallel spins on Mn1, Mn2 and Mn3 with Zr1 and Zr3 opposed", "energy_meV_per_magnetic_atom": 0}, {"order": "spins opposed in none of the Mn1–Mn2 pairs at 2.51 Å, none of the Mn2–Mn3 pairs at 4.30 Å and all of the Mn3–Mn3 pairs at 4.94 Å", "energy_meV_per_magnetic_atom": 17.7}, {"order": "spins opposed in all of the Mn1–Mn2 pairs at 2.51 Å, all of the Mn2–Mn3 pairs at 4.30 Å and none of the Mn3–Mn3 pairs at 4.94 Å", "energy_meV_per_magnetic_atom": 43}]}, "ground_state": {"method": "r²SCAN", "program": "dft", "energy_above_hull_meV_per_atom": 33}, "notes_on_the_results": {"notes": ["By their coarse meshes of k-points, the list's energies can be several meV off.", "The polarisation is averaged over about 0.1 eV, and is negative since it favours the minority spin.", "This is the lowest state found from 20 collinear starts. The list's distances and energies, per Mn, are from rougher runs with fewer k-points, on the structure relaxed from parallel spins. With the two compared states relaxed and with the full k-points, the best other state whose large spins aren't parallel lies 15.9 meV per Mn higher. The list leaves out further states, from +44 up."]}}